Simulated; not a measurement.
{"formula": "IrSF", "space_group": "P3m1", "property": "effective masses", "method": {"name": "r²SCAN+rVV10 without spin–orbit coupling or phonons, as the bare bands' conductivity masses, averaged over each edge's carriers at 300 K", "program": "The DFT code and BoltzTraP2 26.3.1", "known_error": "In our tests against HSE06 with spin–orbit coupling, r²SCAN's mean masses were 8% off for the electrons of 12 semiconductors and 13% off for the holes of nine, which were mostly too light."}, "notes": ["A carrier's mass is the harmonic mean over directions.", "The distance to the next band is the least at one k-point, among the states within 0.1 eV of the edge.", "Spin–orbit coupling on its heavy atoms can change the masses markedly.", "Coordinates of k are in the reciprocal axes of the conventional cell.", "The remaining notes are on the crystal's structure and ground state.", "In our tests on compounds of Rh, Ir, Pd, Pt or Au with oxygen or a halogen, the gap in r²SCAN+rVV10 was typically 30 to 50% narrower than HSE06's, which may itself be too wide.", "With spin–orbit coupling a gap in r²SCAN+rVV10 is usually too narrow, so it needn't be nearer the real one than the gap without."], "caution": "Some of these results are doubtful; see the notes after them.", "values": {"electron_mass_mₑ": 1.8, "electron_masses_by_direction_mₑ": {"in the ab plane": 2.0, "along c": 1.5}, "electron_density_of_states_mass_mₑ": 7.0, "effective_density_of_conduction_states_at_300_K_per_cm3": 4.6e+20, "conduction_bottom_at": "near k = (0, 0.41, 0.31)", "distance_to_the_next_conduction_band_eV": 1.1, "hole_mass_mₑ": 1.0, "hole_masses_by_direction_mₑ": {"in the ab plane": 2.0, "along c": 0.52}, "hole_density_of_states_mass_mₑ": 1.3, "effective_density_of_valence_states_at_300_K_per_cm3": 3.8e+19, "valence_top_at": "Γ", "distance_to_the_next_valence_band_eV": 2.04}, "structure": {"cell": {"a": 3.35, "c": 4.697}, "sites": [["Ir", "1a", 0, 0, 0], ["S", "1b", "1/3", "2/3", 0.241], ["F", "1c", "2/3", "1/3", 0.7481]], "relaxed_in": "r²SCAN+rVV10", "starting_structure": "a calculated one from the Alexandria database"}, "ground_state": {"method": "r²SCAN+rVV10", "program": "dft", "energy_above_hull_meV_per_atom": 23, "magnetic_order": "none"}, "notes_on_the_results": {"notes": ["HSE06 puts the conduction bottom at K, so the electrons' masses may differ from these."]}, "run_times": {"this_property": ["r²SCAN+rVV10 single point with band energies, 6 runs (3 atoms, 240 k-points): from 5 s (bands at 1 k-point) to 11 s (bands at 298 k-points) on 4 vCPUs (AMD EPYC), summing to 45 s.", "BoltzTraP2, band interpolation and Boltzmann transport (3 atoms, 2 bands, 654 irreducible k-points): 25 s on 4 vCPUs (AMD EPYC).", "Together these used 4.7 vCPU-minutes."]}}